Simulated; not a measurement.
{"formula": "BiZnF6", "space_group": "P-31c", "property": "magnetic moments under pressure", "method": {"name": "r²SCAN, from cells of slightly less and more volume with the shape and atoms relaxed, at 0 K", "program": "dft", "known_error": "In our tests of r²SCAN on three strongly magnetic metals, the net moment's fall with pressure was within 12% of the measured one in two of them, but three times too small in YFe₂, and in 29 crystals whose d ln m/d ln V was 1 or more, another meta-GGA found no magnetic order in half, and typically differed by a factor of two in the rest."}, "notes": ["The values leave out spin–orbit coupling.", "The remaining notes are on the crystal's structure and ground state.", "Without a U, r²SCAN can turn an insulating oxide or halide with moments into a metal.", "r²SCAN can give a metal moments that are too large, or that the real one lacks, and can choose the wrong order."], "caution": "The crystal's structure or ground state is in some doubt; see the notes after the results.", "structure": {"cell": {"a": 5.205, "c": 9.857}, "sites": [["Bi", "2b", 0, 0, 0], ["Zn", "2c", "1/3", "2/3", 0.25], ["F", "12i", 0.0352, 0.349, 0.1289]], "relaxed_in": "r²SCAN", "starting_structure": "a calculated one from the Alexandria database"}, "values": {"log_moment_slope_with_log_volume": null, "hydrostatic_bulk_modulus_GPa": 22.9}, "ground_state": {"method": "r²SCAN", "program": "dft", "energy_above_hull_meV_per_atom": 61, "magnetic_order": "ferromagnetic", "kind_of_order_is_decided_in_this_method": false}, "notes_on_the_results": {"notes": ["With 2% less and more volume (steps of 0.02 in ln V), and the shape and atoms relaxed, in the same magnetic order, the pressure changes by +0.44 and −0.47 GPa, which is a bulk modulus of 22.9 GPa. Each 1% of volume changes a by 0.49% and c by 0.02%.", "The moments are too weak for a slope, at 0.033 μB per atom. From the squeezed cell to the stretched one, the integral of the spin density's size is 0.076, 0.033 and 0.018 μB per atom.", "The remaining notes are on the crystal's structure and ground state.", "Another structure of this formula, one from the Materials Project in space group R-3, lies 8 meV per atom below the crystal.", "The magnetic order is undecided, since no order with opposed spins was tried.", "By the formula's charges, its Bi has a partly filled s shell, so in the real crystal those ions may split into two valences, and have no moments. In our tests the lowest forms of BaBiO₃, SrBiO₃ and BiO₂ had two Bi sites and no moments."]}, "run_times": {"this_property": ["r²SCAN relaxation in a fixed cell, 5 runs (16 atoms, 500 k-points, spin-polarised): from 20 s (1 step) to 67 s (5 steps) on 16 vCPUs (AMD EPYC), summing to 3.4 min."]}}